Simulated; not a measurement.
{"film": "amorphous InGaZnO₄", "defect": "one H in an oxygen vacancy", "method": "Plane-wave PAW DFT in VASP 6.6.1, with the potentials In_d, Ga_d_GW, Zn, O and H, at 450 eV, in a periodic amorphous cell of about 72 metal atoms, made self-consistent at the one k-point (¼, ¼, ¼). Each run begins with a rough one in PBEsol, which in a charged cell gives a BRMIX warning, as it starts from neutral atoms. Every run is a single point at a structure that r²SCAN relaxed in our DFT code, in a cell that a learned potential had quenched. A defect's structure is a minimum from a search about one site. It needn't be the lowest there, nor its charge the stable one. The cell has one defect for about 100 O, and a uniform background cancels any charge. Its O are matched to the perfect film's by the least movement, which also names any vacant site, and a distance from the defect is from the nearest of that site and its H. r²SCAN and LAK are meta-GGAs, and HSE06 is a screened hybrid. A hyperfine coupling, as ESR or ENDOR sees it, is between the cell's one unpaired electron and a nucleus, with the atoms at rest, scalar relativity and no spin–orbit coupling. It has an isotropic (Fermi contact) part and a dipolar one, and its principal values include both. The core's polarisation is included for O, and left out for the metals. The nuclear g-factors are 5.586 for ¹H, −0.758 for ¹⁷O, 1.231 for ¹¹⁵In, 1.344 for ⁶⁹Ga and 0.350 for ⁶⁷Zn, from PySCF's table. An atom's spin is that within its own sphere, so the atoms' spins add up to less than one, and H's small sphere holds only about 37% of a neutral H atom's. The spread is the share of the atoms over which the spin lies, by the participation ratio of their spins' sizes. The pattern's standard deviation is that in field of all the ESR lines together, resolved splittings included, from the couplings of all the cell's In, Ga and H, taken as those isotopes, over all directions, at a g of 2 and in a much greater field. It isn't one line's width, and where one nucleus gives most of it, ESR may see separate lines. In, Ga and Zn count as bonded to O within 2.65, 2.35 and 2.5 Å, and to H within 2.45, 2.2 and 2.25, and H to O within 1.3.", "film's_making": "The film is modelled by 8 cubic, periodic and stoichiometric cells of 168 atoms, with no surface and no hydrogen of their own. A learned potential cooled each from a melt, at 10 K/ps from 1,900 to 700 K, at no pressure. r²SCAN relaxed the cells to zero pressure, though a cube keeps a shear stress of about 1 GPa, and aged them: it put a vacancy (neutral, and +2) or a proton at each O, or a hydride beside each metal atom, relaxed, undid that and relaxed again, and kept any form that was over 0.04 eV lower with no O–O or metal–metal bond. A wider search can still find lower ones. A sputtered or ALD film isn't made so, and its structure may differ.", "known_errors": "Such a form is almost never the stable one, and many sites have none. Of about 2,100, 99% lay over the mean of the two neighbouring charges in HSE06, and a neutral H atom by 1.7 to 3.2 eV. In eight small radicals in r²SCAN, each element's largest principal values were on average within 3% of those of PySCF with all electrons. In another, whose spin lies in a p orbital of O, r²SCAN's isotropic part there was 50% too large, and HSE06's 4%. At a Zn with spin in its d shell, the core's term that is left out can exceed the isotropic coupling. In six defects' cells in r²SCAN, four k-points moved the largest isotropic coupling by at most 3%, though in three the gap closed, so a larger cell, which wasn't tried, might not hold the electron so. LAK's and HSE06's values are at r²SCAN's structure, and would differ at their own. No second code has repeated a film.", "lab_check": "Against the largest principal values at ten nuclei, of interstitial Zn in ZnSe, H in CaF₂, muonium in MgO and the radicals ZnH, GaO and InO, HSE06's median miss was 5%, with eight within 30%, which passes our bars of 15% and three quarters. r²SCAN's was 5%, and LAK's 6%. But the only Ga and In among them, in GaO and InO, were 46 and 68% too small in HSE06, 30 and 44% in r²SCAN, and 10 and 12% in LAK. We found no measured coupling of a vacancy, or in a film.", "series": "Hyperfine couplings: single H atoms in oxygen vacancies in amorphous InGaZnO₄", "cell": {"name": "cell 7, site 117", "atoms_with_no_defect": "In24 Ga24 Zn24 O96", "side_Å": 12.85, "film's_density_g/cm³": 5.84}, "charge": "0", "hydrogen_is": "H on metal", "metals_about_the_vacant_site_in_the_perfect_film": "InGaZn", "atoms_within_4_Å_of_the_defect_or_described_below,_by_their_numbers_in_this_cell,_xyz_in_Å": "the vacant site: 0.36 0.89 -0.33; H 167: 0.00 0.00 0.00; Ga 42: 0.14 0.66 1.45; In 2: -0.24 2.66 -1.00; Zn 69: -0.15 -1.61 -1.58; Zn 68: 2.63 0.53 -1.33; O 79: 0.57 -0.94 2.39; O 154: 1.75 -1.19 -1.78; O 88: 1.37 1.81 2.16; O 103: -1.46 1.36 2.10; Ga 44: -0.11 -2.51 1.49; O 134: -1.20 -2.78 -0.21; O 96: -2.49 2.03 -0.74; O 133: -0.11 2.32 -3.05; O 89: -1.23 -0.57 -2.80; O 82: 3.41 1.61 -0.05; O 117: 1.45 -3.07 0.59; O 109: -1.88 -1.96 2.17; In 6: -2.96 0.27 -1.91; O 155: 2.50 1.13 -3.15; Ga 37: 3.00 2.40 1.51; O 87: -0.98 4.13 0.41; O 126: -3.62 -0.45 -0.07; Ga 46: 2.40 -2.70 -0.92; Zn 64: -0.35 0.69 -4.09; O 131: 1.16 4.69 -1.20; In 12: -2.29 -0.25 3.27; In 3: 1.56 6.10 -2.85; In 9: -3.92 1.58 0.84", "about_this_form": ["A wider search in r²SCAN has since found a lower form at this site and charge.", "In r²SCAN this form's highest filled level lies over the conduction edge or within 0.3 eV of it, so in a larger cell the band may take its electrons."], "electrons": "one more than O²⁻, OH⁻, H⁻ and H₂ need", "spin's_spread": {"r²SCAN": 0.031, "LAK": 0.028, "HSE06": 0.025}, "atom_with_the_most_spin_in_its_sphere": {"r²SCAN": "In 2", "LAK": "In 2", "HSE06": "In 2"}, "nuclei,_which_are_any_H_and_the_atoms_with_the_most_spin_or_contact_density": [{"nucleus": "¹H of atom 167", "neighbours_(and_how_many_O_each_metal_has)": "Ga at 1.60 Å (3 O); nearest O at 2.62 and 2.77 Å", "spin_in_s,_p_and_d": {"r²SCAN": "0.027 0.001 0.000", "LAK": "0.027 0.001 0.000", "HSE06": "0.025 0.001 0.000"}, "isotropic_coupling_MHz": {"r²SCAN": 108, "LAK": 110, "HSE06": 97}, "principal_values_MHz": {"r²SCAN": [104, 106, 115], "LAK": [106, 107, 117], "HSE06": [92, 94, 104]}}, {"nucleus": "¹¹⁵In of atom 2", "neighbours": "O at 2.08, 2.17, 2.35 and 2.48 Å; nearest metal Ga at 2.97 Å", "from_the_defect_Å": 1.99, "in_the_perfect_film": "O at 2.04, 2.11, 2.11, 2.19 and 2.60 Å; nearest metal Ga at 2.95 Å", "moved_from_there_Å": 0.27, "spin_in_s,_p_and_d": {"r²SCAN": "0.177 0.071 0.007", "LAK": "0.192 0.080 0.003", "HSE06": "0.211 0.071 0.010"}, "isotropic_coupling_MHz": {"r²SCAN": 5699, "LAK": 6016, "HSE06": 6105}, "principal_values_MHz": {"r²SCAN": [5624, 5626, 5848], "LAK": [5927, 5931, 6191], "HSE06": [6021, 6027, 6267]}}, {"nucleus": "¹⁷O of atom 133", "neighbours_(and_how_many_O_each_metal_has)": "Zn at 1.94 Å (5 O), Zn at 1.95 Å (4 O), In at 2.08 Å (4 O)", "from_the_defect_Å": 3.11, "in_the_perfect_film": "Zn at 1.92 Å (5 O), Zn at 1.95 Å (4 O), In at 2.04 Å (5 O)", "moved_from_there_Å": 0.13, "spin_in_s,_p_and_d": {"r²SCAN": "0.007 0.088 0.000", "LAK": "0.007 0.092 0.000", "HSE06": "0.008 0.091 0.000"}, "isotropic_coupling_MHz": {"r²SCAN": -65, "LAK": -66, "HSE06": -68}, "principal_values_MHz": {"r²SCAN": [-48, -48, -100], "LAK": [-49, -50, -99], "HSE06": [-49, -50, -104]}}, {"nucleus": "¹⁷O of atom 87", "neighbours_(and_how_many_O_each_metal_has)": "Ga at 1.86 Å (5 O), In at 2.14 Å (5 O), In at 2.17 Å (4 O)", "from_the_defect_Å": 3.58, "in_the_perfect_film": "Ga at 1.88 Å (5 O), In at 2.11 Å (5 O), In at 2.17 Å (5 O)", "moved_from_there_Å": 0.09, "spin_in_s,_p_and_d": {"r²SCAN": "0.008 0.056 0.000", "LAK": "0.007 0.060 0.000", "HSE06": "0.008 0.059 0.000"}, "isotropic_coupling_MHz": {"r²SCAN": -69.4, "LAK": -67.0, "HSE06": -70.8}, "principal_values_MHz": {"r²SCAN": [-58.2, -58.4, -91.6], "LAK": [-55.8, -56.3, -88.8], "HSE06": [-58.8, -58.9, -94.6]}}, {"nucleus": "⁶⁹Ga of atom 42", "neighbours": "O at 1.82, 1.86 and 1.90 Å; H at 1.60 Å; nearest metal In at 3.17 Å", "from_the_defect_Å": 1.6, "in_the_perfect_film": "O at 1.81, 1.82, 1.86 and 1.88 Å; nearest metal Ga at 3.15 Å", "moved_from_there_Å": 0.19, "spin_in_s,_p_and_d": {"r²SCAN": "-0.004 0.002 0.010", "LAK": "-0.006 0.000 0.011", "HSE06": "-0.004 0.004 0.010"}, "isotropic_coupling_MHz": {"r²SCAN": -81, "LAK": -112, "HSE06": -78}, "principal_values_MHz": {"r²SCAN": [-67, -85, -90], "LAK": [-97, -117, -122], "HSE06": [-64, -83, -88]}}, {"nucleus": "¹¹⁵In of atom 3", "neighbours": "O at 2.08, 2.10, 2.14, 2.17 and 2.20 Å; nearest metal Ga at 3.04 Å", "from_the_defect_Å": 5.9, "in_the_perfect_film": "O at 2.08, 2.10, 2.12, 2.17 and 2.21 Å; nearest metal Ga at 3.03 Å", "moved_from_there_Å": 0.07, "spin_in_s,_p_and_d": {"r²SCAN": "0.004 0.001 0.000", "LAK": "0.003 0.001 0.000", "HSE06": "0.003 0.001 0.000"}, "isotropic_coupling_MHz": {"r²SCAN": 116, "LAK": 87, "HSE06": 91}, "principal_values_MHz": {"r²SCAN": [115, 115, 119], "LAK": [86, 86, 90], "HSE06": [90, 90, 94]}}, {"nucleus": "¹¹⁵In of atom 9", "neighbours": "O at 2.14, 2.14, 2.15, 2.17 and 2.25 Å; nearest metal In at 3.19 Å", "from_the_defect_Å": 4.31, "in_the_perfect_film": "O at 2.11, 2.13, 2.13, 2.16 and 2.26 Å; nearest metal In at 3.21 Å", "moved_from_there_Å": 0.02, "spin_in_s,_p_and_d": {"r²SCAN": "0.003 0.001 0.000", "LAK": "0.002 0.001 0.000", "HSE06": "0.003 0.001 0.000"}, "isotropic_coupling_MHz": {"r²SCAN": 104, "LAK": 69, "HSE06": 82}, "principal_values_MHz": {"r²SCAN": [103, 103, 106], "LAK": [68, 68, 71], "HSE06": [81, 81, 85]}}], "ESR_pattern's_standard_deviation_mT": {"whole": {"r²SCAN": 585.3, "LAK": 617.6, "HSE06": 626.7}, "without_the_nucleus_that_adds_most": {"r²SCAN": 21.0, "LAK": 14.7, "HSE06": 15.3}}, "run_times": ["r²SCAN single point with spin, and hyperfine couplings, in VASP (168 atoms): 2,051 s on 16 vCPUs (AMD EPYC).", "LAK single point with spin, and hyperfine couplings, in VASP (168 atoms): 1,975 s on 16 vCPUs (Intel Xeon).", "HSE06 single point with spin, and hyperfine couplings, in VASP (168 atoms): 4,512 s on 32 vCPUs (AMD EPYC)."]}